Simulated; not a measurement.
{"formula": "MnP2S8", "space_group": "P-1", "property": "orbital make-up of the electronic states", "method": {"name": "r²SCAN+rVV10, with Löwdin's projections of the states", "program": "our DFT code", "known_error": "In our tests on 61 crystals, our DFT code and VASP agreed within 0.05 eV on a centre and 1 point on a share nine times in ten, but another choice of orbitals often changes a share by 10 to 60% of itself, and typically moves a centre by 0.1 eV, or by 0.3 for an early metal's d and 0.7 for a metal's p."}, "notes": ["Our DFT code projects the states on free atoms' orbitals, made orthogonal by Löwdin's method, and our own script averages over energy, so counts and shares are approximate.", "A shell's centre is the mean energy of the middle 80% of its filled states, over all its element's atoms, and its marks are the means around their 10% and 90% points. Its count includes its share of the bonds, so a formally empty shell has one too.", "Energies are from the valence-band top, and states are counted down to −12 eV, or −17 for P 3p and S 3p. A shell may have gaps between its marks, so its centre is a mean and needn't be a level. Weight in a distant band can pull a mark far out, and the centre too.", "The shares of the highest filled and the lowest empty state are means over any states that are degenerate with them. Those within 0.3 eV can differ, since a flatter band nearby can outweigh that state.", "The rest of the states lies in shells that aren't named, such as most elements' outer s, or in no orbital, as between the atoms. Most metals' empty p shells aren't projected on, so their neighbours' counts and shares take in part of that weight.", "The remaining notes are on the crystal's structure and ground state.", "Without a U, the gap in r²SCAN+rVV10 of a compound with moments on an open d shell can be several times too narrow.", "r²SCAN+rVV10 can choose the wrong magnetic order, or give one to a crystal that really has none."], "values": {"filled_shells": {"Mn 3d": {"electrons_per_atom": 5.3, "centre_eV": -3.38, "lower_mark_eV": -5.0, "upper_mark_eV": -1.7}, "P 3p": {"electrons_per_atom": 2.8, "centre_eV": null, "lower_mark_eV": null, "upper_mark_eV": -3.8}, "S 3p": {"electrons_per_atom": 4.4, "centre_eV": -2.98, "lower_mark_eV": -6.9, "upper_mark_eV": -0.6}}, "shares_within_0.3_eV_of_the_valence_band_top_percent": {"S 3p": 95, "Mn 3d": 2, "P 3p": 1, "the rest": 3}, "shares_within_0.3_eV_of_the_conduction_band_bottom_percent": {"S 3p": 59, "Mn 3d": 32, "P 3p": 3, "the rest": 6}, "shares_of_the_highest_filled_state_percent": {"S 3p": 98, "Mn 3d": 1, "the rest": 1}, "shares_of_the_lowest_empty_state_percent": {"S 3p": 56, "Mn 3d": 34, "P 3p": 3, "the rest": 7}}, "structure": {"cell": {"a": 5.628, "b": 6.019, "c": 7.242, "alpha": 96.81, "beta": 91.58, "gamma": 95.76}, "sites": [["Mn", "1a", 0, 0, 0], ["P", "2i", 0.4368, 0.1882, 0.2319], ["S", "2i", 0.2035, 0.7962, 0.7539], ["S", "2i", 0.2331, 0.8913, 0.2405], ["S", "2i", 0.2807, 0.3138, 0.0144], ["S", "2i", 0.3652, 0.3627, 0.4913]], "relaxed_in": "r²SCAN+rVV10", "starting_structure": "a calculated one from the Alexandria database"}, "ground_state": {"method": "r²SCAN+rVV10", "program": "our DFT code", "energy_above_hull_meV_per_atom": 61, "magnetic_order": "antiferromagnetic"}, "notes_on_the_results": {"notes": ["Part of P 3p lies far down, among the s bands, which pull its lower mark down to −13.7 eV, and can pull its centre too, which comes out at −8.05 eV, so neither is given as a value.", "The remaining notes are on the crystal's structure and ground state.", "The crystal's relaxation began in space group C2/m with 11 atoms in the primitive cell, and didn't keep that symmetry."]}, "run_times": {"this_property": ["Our DFT code, r²SCAN+rVV10 single point with density of states (22 atoms, 60 k-points, 400-point k-mesh for the density of states, spin-polarised): 2.2 min on 16 vCPUs (Intel Xeon)."]}}